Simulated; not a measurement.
{"formula": "TlAlCl4", "space_group": "Pnma", "property": "relaxed structure and formation energy", "method": {"name": "r²SCAN+rVV10", "program": "our DFT code", "known_error": "On compounds with a large volume per atom in our tests, it missed measured formation enthalpies by 0.06 eV per atom and volumes by 1.7% on average. Its competing phases and elements may have used any of our builds. Put on one zero, their energies agreed within 0.13 meV per atom in nine of ten, but about one magnetic run in fifty ended in another state."}, "notes": ["The values with spin–orbit coupling rest on a further run, with no atom moved. All the others leave it out. In our tests on six compounds, our DFT code and VASP differed by 0.01 eV per atom on average in the coupling's effect on the formation energy.", "The hull is built from a list of measured and predicted phases of these elements, in the same method. Most of those were relaxed by a learned potential and then loosely by DFT, which in a few left the potential's cell as it was.", "Without spin–orbit coupling, which lowers free atoms of Tl, Pb, Bi and Po, the cohesive energy is too high.", "A label such as Cl1 counts that element's sites, in the structure's order.", "The formation energy is relative to hcp Tl, fcc Al and Cl₂ molecules.", "Without spin–orbit coupling, the gap in r²SCAN+rVV10 of a halide of Tl or Pb is typically about 10% too narrow.", "With spin–orbit coupling a gap in r²SCAN+rVV10 is usually too narrow, so it needn't be nearer the real one than the gap without."], "structure": {"cell": {"a": 10.573, "b": 6.932, "c": 9.211}, "sites": [["Tl", "4c", 0.1912, 0.25, 0.2069], ["Al", "4c", 0.0665, 0.25, 0.6878], ["Cl", "4c", 0.2368, 0.25, 0.5617], ["Cl", "4c", 0.3998, 0.25, 0.9435], ["Cl", "8d", 0.0689, 0.0009, 0.826]], "relaxed_in": "r²SCAN+rVV10", "before_relaxation": {"source": "a calculated one from the Materials Project", "space_group": "Pnma", "cell": {"a": 10.805, "b": 7.031, "c": 9.307}, "sites": [["Tl", "4c", 0.1882, 0.25, 0.1893], ["Al", "4c", 0.0647, 0.25, 0.6861], ["Cl", "4c", 0.2217, 0.25, 0.5464], ["Cl", "4c", 0.3928, 0.25, 0.9269], ["Cl", "8d", 0.0744, 0.0029, 0.8212]]}}, "values": {"formation_energy_eV_per_atom": -1.702, "energy_above_hull_meV_per_atom": 0, "cohesive_energy_eV_per_atom": 3.59, "band_gap_eV": 5.17, "gap_is_direct": false, "least_direct_gap_eV": 5.24, "density_g_per_cm3": 3.67, "volume_Å3_per_atom": 28.13, "magnetic_order": "none", "formation_energy_with_spin_orbit_eV_per_atom": -1.669, "band_gap_with_spin_orbit_eV": 4.72, "least_direct_gap_with_spin_orbit_eV": 4.74, "dimensions_of_bonding": 3, "is_polar": false, "nearest_neighbours_Å": {"Al–Cl": 2.14, "Tl–Cl": 3.27}, "neighbours": {"Tl": "8 Cl (6 at 3.27 to 3.30 and 2 at 3.79 Å) [4 more Cl at 4.12 to 4.21 Å]", "Al": "4 Cl (2 at 2.14 and 2 at 2.15 Å) [AlCl₄ tetrahedron]", "Cl1": "1 Al at 2.14 Å and 3 Tl (1 at 3.30 and 2 at 3.79 Å)", "Cl2": "1 Al at 2.14 Å and 1 Tl at 3.28 Å (Al–Cl–Tl 167°)", "Cl3": "1 Al at 2.15 Å and 2 Tl at 3.27 Å"}, "lowest_mixture_of_other_formulas": [{"formula": "AlCl3", "space_group": "C2/m", "share_of_atoms": 0.667, "formation_energy_eV_per_atom": -1.856, "structure_is_from": "the Materials Project"}, {"formula": "TlCl", "space_group": "Pm-3m", "share_of_atoms": 0.333, "formation_energy_eV_per_atom": -1.214, "structure_is_from": "the Materials Project"}], "energy_above_that_mixture_meV_per_atom": -60}, "notes_on_the_results": {"notes": ["DFT reaches this structure both by itself and after a learned potential has taken the relaxation's first steps. No distortion of lower symmetry was looked for, except any that an order of spins or orbitals brings, so the crystal may be unstable against one.", "Through its 8 Cl, Tl shares edges with 2 Tl and 2 Al, and corners with 6 Tl and 4 Al. Through its 4 Cl, Al shares edges with 2 Tl, and corners with 4 Tl.", "Another structure of this formula, one built by analogy with a form of GaAlCl₄, in space group P2_1/c, lies 3 meV per atom below the crystal, which counts as a tie, and has nearly the same volume.", "No moments survive from a start with parallel spins.", "The band gap is indirect, from Γ to the zone-boundary point k = (0, 0.5, 0.5). The least direct gap lies at a point near k = (0, 0.36, 0.33). Here k is in the reciprocal axes of the conventional cell."]}, "run_times": {"relaxation_and_ground_state": ["Our DFT code, r²SCAN+rVV10 single point, 2 runs (24 atoms, 16 k-points, spin-polarised): 13 to 15 s each on 16 vCPUs (AMD EPYC).", "Our DFT code, r²SCAN+rVV10 single point (24 atoms, 12 k-points): 15 s on 4 vCPUs (AMD EPYC).", "Our DFT code, r²SCAN+rVV10 relaxation, 4 runs (24 atoms): from 11 s (60 k-points, 2 steps) to 24 s (16 k-points, 9 steps) on 16 vCPUs (AMD EPYC), summing to 59 s.", "Our DFT code, r²SCAN+rVV10 single point with band energies, 5 runs (24 atoms, 16 k-points): from 8 s (bands at 14 k-points) to 15 s (bands at 42 k-points) on 16 vCPUs (AMD EPYC), summing to 52 s.", "Our DFT code, r²SCAN+rVV10+SOC single point with band energies, 2 runs (24 atoms, 12 k-points): 22 s (with a search for the band edges over many further k-points) and 25 s (bands at 16 k-points) on 16 vCPUs (AMD EPYC).", "Together these used 51 vCPU-minutes."]}}